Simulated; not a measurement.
{"formula": "Ca3Cu2Ga4", "space_group": "C2/m", "property": "relaxed structure and formation energy", "method": {"name": "r²SCAN", "program": "dft", "known_error": "On alloys and other crystals with few anions or none in our tests, it missed measured formation enthalpies by 0.05 eV per atom and volumes by 1.5% on average. Its competing phases and elements may have used any of our builds. Put on one zero, their energies agreed within 0.13 meV per atom in nine of ten, but about one magnetic run in fifty ended in another state."}, "notes": ["A learned potential took the relaxation's first steps, and DFT finished it. No distortion of lower symmetry was looked for, except any that an order of spins or orbitals brings, so the crystal may be unstable against one.", "The hull is built from a list of measured and predicted phases of these elements, in the same method. Most of those were relaxed by a learned potential and then loosely by DFT, which in a few left the potential's cell as it was.", "In our tests the cohesive energies of 22 transition metals missed by 0.4 eV per atom on average, and a compound carries its elements' errors in proportion.", "The states at the Fermi level are averaged over about 0.1 eV.", "A label such as Ca1 counts that element's sites, in the structure's order.", "The formation energy is relative to fcc Ca, fcc Cu and α-Ga.", "Our list of phases has no other structure of this formula, so none was compared."], "structure": {"cell": {"a": 10.592, "b": 4.355, "c": 8.505, "beta": 110.56}, "sites": [["Ca", "2a", 0, 0, 0], ["Ca", "4i", 0.3216, 0, 0.35], ["Cu", "4i", 0.4048, 0, 0.7338], ["Ga", "4i", 0.0292, 0, 0.364], ["Ga", "4i", 0.2664, 0, 0.9251]], "relaxed_in": "r²SCAN", "before_relaxation": {"source": "a calculated one from the Alexandria database", "space_group": "C2/m", "cell": {"a": 10.621, "b": 4.42, "c": 8.582, "beta": 111.53}, "sites": [["Ca", "2a", 0, 0, 0], ["Ca", "4i", 0.32, 0, 0.3528], ["Cu", "4i", 0.4093, 0, 0.7367], ["Ga", "4i", 0.0249, 0, 0.3611], ["Ga", "4i", 0.2656, 0, 0.9229]]}}, "values": {"formation_energy_eV_per_atom": -0.442, "energy_above_hull_meV_per_atom": 18, "cohesive_energy_eV_per_atom": 3.26, "band_gap_eV": 0.0, "states_at_fermi_level_per_eV_per_atom": 0.42, "unenhanced_sommerfeld_coefficient_mJ_per_K2_per_mol_of_atoms": 0.98, "density_g_per_cm3": 4.76, "volume_Å3_per_atom": 20.41, "magnetic_order": "none", "dimensions_of_bonding": 3, "is_polar": false, "nearest_neighbours_Å": {"Cu–Ga": 2.52, "Ca–Ga": 3.0}, "neighbours": {"Ca1": "8 Ga (2 at 3.00, 2 at 3.10 and 4 at 3.19 Å), 4 Cu at 3.05 Å and 2 Ca at 3.65 Å", "Ca2": "8 Ga at 3.07 to 3.45 Å, 4 Cu (1 at 3.07, 2 at 3.13 and 1 at 3.22 Å) and 2 Ca at 3.65 and 3.74 Å", "Cu": "3 Ga (2 at 2.52 and 1 at 2.54 Å) and 6 Ca at 3.05 to 3.22 Å", "Ga1": "2 Cu at 2.52 Å, 2 Ga at 2.60 and 3.23 Å and 6 Ca at 3.00 to 3.23 Å", "Ga2": "1 Cu at 2.54 Å, 3 Ga (2 at 2.61 and 1 at 3.23 Å) and 6 Ca at 3.09 to 3.45 Å"}, "lowest_mixture_of_other_formulas": [{"formula": "Ca2CuGa3", "space_group": "Cm", "share_of_atoms": 0.667, "formation_energy_eV_per_atom": -0.496, "structure_is_from": "Alexandria"}, {"formula": "CaCuGa", "space_group": "Imm2", "share_of_atoms": 0.333, "formation_energy_eV_per_atom": -0.389, "structure_is_by_analogy": true}], "energy_above_that_mixture_meV_per_atom": 18}, "notes_on_the_results": {"notes": ["The relaxed crystal is itself among the listed phases, one from Alexandria.", "No moments survive from a start with parallel spins."]}, "run_times": {"relaxation_and_ground_state": ["The learned potential PET-MAD, first guess at the structure, which DFT may not use (9 atoms): 11 s on 4 vCPUs (AMD EPYC).", "r²SCAN single point, 2 runs (9 atoms): 14 s (64 k-points, spin-polarised) and 14 s (192 k-points, light settings) on 4 vCPUs (AMD EPYC).", "r²SCAN single point, 2 runs (9 atoms): 9 s (192 k-points, spin-polarised, light settings) and 12 s (480 k-points) on 16 vCPUs (AMD EPYC).", "r²SCAN relaxation (9 atoms, 240 k-points, 5 steps): 13 s on 16 vCPUs (AMD EPYC).", "r²SCAN single point with band energies (9 atoms, 240 k-points, bands at 368 k-points): 20 s on 16 vCPUs (AMD EPYC).", "Together these used 17 vCPU-minutes."]}}